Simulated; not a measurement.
{"formula": "RbPdPaS3", "space_group": "Cmcm", "property": "orbital make-up of the electronic states", "method": {"name": "r²SCAN+rVV10, with Löwdin's projections of the states", "program": "our DFT code", "known_error": "In our tests on 61 crystals, our DFT code and VASP agreed within 0.05 eV on a centre and 1 point on a share nine times in ten, but another choice of orbitals often changes a share by 10 to 60% of itself, and typically moves a centre by 0.1 eV, or by 0.3 for an early metal's d and 0.7 for a metal's p."}, "notes": ["Our DFT code projects the states on free atoms' orbitals, made orthogonal by Löwdin's method, and our own script averages over energy, so counts and shares are approximate.", "A shell's centre is the mean energy of the middle 80% of its filled states, over all its element's atoms, and its marks are the means around their 10% and 90% points. Its count includes its share of the bonds, so a formally empty shell has one too.", "Energies are from the valence-band top, and states are counted down to −12 eV, or −17 for Rb 4p, Pa 6d and S 3p. A shell may have gaps between its marks, so its centre is a mean and needn't be a level. Weight in a distant band can pull a mark far out, and the centre too.", "In reality the 5f states of Pa are much changed by spin–orbit coupling and by correlation, which are left out, so their figures are only a rough guide.", "The shares of the highest filled and the lowest empty state are means over any states that are degenerate with them. Those within 0.3 eV can differ, since a flatter band nearby can outweigh that state.", "The rest of the states lies in shells that aren't named, such as most elements' outer s, or in no orbital, as between the atoms. Most metals' empty p shells aren't projected on, so their neighbours' counts and shares take in part of that weight.", "The d shell of Pa is wide enough to take in part of the neighbours' states, so its weight in the filled states can be too high.", "These states are calculated without spin–orbit coupling, which would split Rb 4p.", "The remaining notes are on the crystal's structure and ground state.", "Few compounds of Pa have been made, so a missing competing phase is likelier than usual.", "With spin–orbit coupling a gap in r²SCAN+rVV10 is usually too narrow, so it needn't be nearer the real one than the gap without."], "caution": "The crystal's structure or ground state is in some doubt; see the notes after the results.", "values": {"filled_shells": {"Rb 4p": {"electrons_per_atom": 6.0, "centre_eV": -11.18, "lower_mark_eV": -11.4, "upper_mark_eV": -11.1}, "Pd 4d": {"electrons_per_atom": 9.1, "centre_eV": -2.49, "lower_mark_eV": -4.7, "upper_mark_eV": -0.6}, "Pa 6d": {"electrons_per_atom": 2.8, "centre_eV": null, "lower_mark_eV": null, "upper_mark_eV": -1.5}, "Pa 5f": {"electrons_per_atom": 1.7, "centre_eV": -1.81, "lower_mark_eV": -4.1, "upper_mark_eV": -0.5}, "S 3p": {"electrons_per_atom": 4.5, "centre_eV": -3.47, "lower_mark_eV": -5.0, "upper_mark_eV": -1.2}}, "shares_within_0.3_eV_of_the_valence_band_top_percent": {"Pd 4d": 49, "S 3p": 29, "Pa 5f": 15, "Pa 6d": 6, "the rest": 2}, "shares_within_0.3_eV_of_the_conduction_band_bottom_percent": {"Pa 5f": 91, "Pa 6d": 3, "S 3p": 2, "Pd 4d": 2, "the rest": 2}, "shares_of_the_highest_filled_state_percent": {"Pd 4d": 44, "Pa 5f": 28, "S 3p": 27, "the rest": 1}, "shares_of_the_lowest_empty_state_percent": {"Pa 5f": 96, "S 3p": 1, "Pd 4d": 1, "the rest": 2}}, "structure": {"cell": {"a": 4.003, "b": 14.313, "c": 10.155}, "sites": [["Rb", "4c", 0, 0.2563, 0.25], ["Pd", "4c", 0, 0.5375, 0.25], ["Pa", "4a", 0, 0, 0], ["S", "4c", 0, 0.9393, 0.25], ["S", "8f", 0, 0.377, 0.5446]], "relaxed_in": "r²SCAN+rVV10", "starting_structure": "a calculated one from the Alexandria database"}, "ground_state": {"method": "r²SCAN+rVV10", "program": "our DFT code", "energy_above_hull_meV_per_atom": 0, "magnetic_order": "none"}, "notes_on_the_results": {"notes": ["Part of Pa 6d lies far down, among the s bands, which pull its lower mark down to −13.2 eV, and can pull its centre too, which comes out at −4.96 eV, so neither is given as a value.", "The highest energy at which Rb 4p holds most of the states is −11.00 eV, and the next band begins 5.20 eV above that.", "The remaining notes are on the crystal's structure and ground state.", "At its size, the gap in r²SCAN+rVV10 is typically 20 to 40% too narrow, by our tests, and can be under half the real one."]}, "run_times": {"this_property": ["Our DFT code, r²SCAN+rVV10 single point with density of states (12 atoms, 192 k-points, 1,350-point k-mesh for the density of states): 28 s on 16 vCPUs (AMD EPYC)."]}}